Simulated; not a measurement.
{"formula": "YScNiCu", "space_group": "F-43m", "property": "Bader charges", "method": {"name": "r²SCAN, with Bader's analysis of the density", "program": "our DFT code", "known_error": "In our tests on over 100 crystals, our DFT code's and VASP's mean charges of an element differed by 0.01 e in the median, and by about 0.3 e at most, in perchlorates, where our DFT code's match a calculation with all the electrons."}, "notes": ["A Bader charge is not an oxidation state: in a salt it's usually smaller, and in an alloy it also counts how the atoms share the space.", "Our own script averages the atoms' charges, and gives any maximum of the density on a bond between two like atoms of a non-metal or metalloid to those atoms.", "Electrons between the atoms, as in an electride, count as an atom's unless the density has a maximum there."], "structure": {"cell": {"a": 6.616}, "sites": [["Y", "4a", 0, 0, 0], ["Sc", "4b", 0.5, 0.5, 0.5], ["Ni", "4c", 0.25, 0.25, 0.25], ["Cu", "4d", 0.75, 0.75, 0.75]], "relaxed_in": "r²SCAN", "starting_structure": "a calculated one from the Alexandria database"}, "values": {"mean_charges_e": {"Y": 1.51, "Sc": 1.46, "Ni": -1.62, "Cu": -1.36}, "mean_basin_volumes_Å3": {"Y": 15.2, "Sc": 12.1, "Ni": 23.2, "Cu": 21.9}}, "ground_state": {"method": "r²SCAN", "program": "our DFT code", "energy_above_hull_meV_per_atom": 70, "magnetic_order": "none"}, "run_times": {"this_property": ["Our DFT code, r²SCAN single point with Bader charges (4 atoms, 14×14×14 k-mesh): 21 s on 4 vCPUs (Intel Xeon)."]}}